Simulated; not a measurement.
{"formula": "MgIrZnSi", "space_group": "P-3m1", "property": "electric field gradients and quadrupole couplings", "method": {"name": "r²SCAN", "program": "dft", "known_error": "These runs use's own PAW data, which differ from the ground state's."}, "notes": ["The gradients are for atoms at rest. Vzz is the tensor's principal value of largest size. A coupling is the size of eQVzz/h, for the isotope's tabulated quadrupole moment Q (Stone, IAEA, INDC(NDS)-0833, 2021).", "Spin–orbit coupling is left out, which can move the gradients at and beside Ir. In our tests it moved some heavy elements' by next to nothing, and Bi's in Bi₂Se₃ by over half."], "caution": "Some of these results are doubtful; see the notes after them.", "structure": {"cell": {"a": 4.108, "c": 8.527}, "sites": [["Mg", "2d", "1/3", "2/3", 0.089], ["Ir", "2d", "1/3", "2/3", 0.7426], ["Zn", "2d", "1/3", "2/3", 0.4305], ["Si", "2c", 0, 0, 0.2586]], "relaxed_in": "r²SCAN", "starting_structure": "a calculated one from the Open Quantum Materials Database"}, "values": {"sites": {"Mg": {"Vzz_1e21_V_per_m2": -0.04}, "Ir": {"Vzz_1e21_V_per_m2": -4.83, "asymmetry": 0.0, "Vzz_axis": "along c", "isotope": "191Ir", "quadrupole_coupling_size_MHz": 95.3, "highest_NQR_line_MHz": 47.7}, "Zn": {"Vzz_1e21_V_per_m2": -3.27, "asymmetry": 0.0, "isotope": "67Zn", "quadrupole_coupling_size_MHz": 9.65, "highest_NQR_line_MHz": 2.89}, "Si": {"Vzz_1e21_V_per_m2": 8.12, "asymmetry": 0.0}}}, "ground_state": {"method": "r²SCAN", "program": "dft", "energy_above_hull_meV_per_atom": 22, "magnetic_order": "none"}, "notes_on_the_results": {"notes": ["By Löwdin's projections in the DFT code, Ir's d orbitals hold 8.42 electrons, and dxy + dx²−y² − (dxz + dyz)/2 − dz² is −0.11, with z along the axis of Vzz. These counts move charge from anions to cations, so they compare only between sites with like neighbours, and to about 0.03 electron. A positive imbalance makes Vzz more positive, but uneven p orbitals, which aren't counted, often outweigh it.", "The gradient at Ir is less sure than the known error says.", "At Mg, Zn and Si, a coarser mesh of k-points may change the gradient by up to a quarter, or by 0.04 × 10²¹ V/m² where it is small.", "At Mg the asymmetry comes out as 0.00, and 25Mg's coupling and highest NQR line as 0.182 and 0.055 MHz. Only Vzz is given as a value, and it shows only that the gradient is near zero, since in a metal so small a one may be mostly the k-mesh's noise."]}, "run_times": {"this_property": ["r²SCAN single point with electric field gradients (8 atoms, 4,000 k-points): 2.2 min on 4 vCPUs (Intel Xeon).", "r²SCAN single point with electric field gradients on a coarser k-mesh as a check (8 atoms, 1,944 k-points): 16 s on 4 vCPUs (Intel Xeon).", "r²SCAN single point (8 atoms, 882 k-points): 12 s on 4 vCPUs (AMD EPYC).", "Together these used 11 vCPU-minutes."]}}